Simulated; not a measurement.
{"formula": "NaSmP2S6", "space_group": "P2_1/c", "property": "relaxed structure and ground state", "method": {"name": "vdW-DF2", "program": "VASP 6.6.1", "in_general": "The crystal is relaxed with density functional theory in VASP, a plane-wave PAW code, using vdW-DF2, a nonlocal van der Waals functional, with spin. DFT starts from a learned potential's guess (PET-MAD or PET-OMat) where that lies near the starting structure, and from the starting structure too where the guess goes far. A few collinear magnetic orders are tried wherever a moment survives, and the relaxation keeps the starting symmetry unless such an order lowers it. All this is at 0 K, for perfectly ordered crystals, without zero-point energy, spin–orbit coupling or a Hubbard U. VASP gives the energies, forces and stresses, and our own optimiser moves the atoms and the cell, with the stress corrected for the finite cutoff.", "caveats": ["Sm's empty 4f level may really lie below the conduction band, and narrow the gap.", "Holding 4f in the core can leave false steps in formation energy against La and Lu, which keep it in the valence. We haven't measured them in vdW-DF2. A frozen 4f shell overstates the lanthanides' contraction. In our r²SCAN tests against measured cells, insulators' volumes were typically 2% too large with Pr or Nd and 1 to 2% too small with Dy to Tm, against 0.5% too large with Y, La or Lu.", "Our PAW files hold the 4f electrons of Sm in the core, as those of a trivalent ion, so its 4f moments and levels are left out unless a method treats that shell by name."]}, "notes": ["Sm is calculated as trivalent, with its 4f electrons held in the core, so their moment and levels are left out."], "values": {"volume_Å3_per_atom": 23.82, "density_g_per_cm3": 2.98, "formation_energy_eV_per_atom": -0.991, "band_gap_eV": 2.51, "least_direct_gap_eV": 2.55, "magnetic_order_without_4f_moments": "none"}, "structure": {"cell": {"a": 11.985, "b": 7.46, "c": 11.367, "beta": 110.34}, "sites": [["Na", "4e", 0.1414, 0.1103, 0.3846], ["Sm", "4e", 0.3552, 0.6143, 0.5969], ["P", "4e", 0.1856, 0.6141, 0.2441], ["P", "4e", 0.3189, 0.1065, 0.7467], ["S", "4e", 0.0712, 0.503, 0.3184], ["S", "4e", 0.1249, 0.7066, 0.0622], ["S", "4e", 0.2179, 0.1962, 0.1324], ["S", "4e", 0.2998, 0.6911, 0.8543], ["S", "4e", 0.4017, 0.1885, 0.9323], ["S", "4e", 0.4465, 0.5134, 0.1835]], "relaxed_in": "vdW-DF2", "starting_structure": "a measured one from the Crystallography Open Database", "before_relaxation": {"space_group": "P2_1/c", "cell": {"a": 11.579, "b": 7.299, "c": 11.072, "beta": 111.3}, "sites": [["Na", "4e", 0.1397, 0.109, 0.3791], ["Sm", "4e", 0.3461, 0.6099, 0.5906], ["P", "4e", 0.1927, 0.6145, 0.2493], ["P", "4e", 0.3232, 0.1036, 0.7495], ["S", "4e", 0.0879, 0.5068, 0.3385], ["S", "4e", 0.1191, 0.7004, 0.0651], ["S", "4e", 0.216, 0.2029, 0.1333], ["S", "4e", 0.307, 0.6853, 0.8547], ["S", "4e", 0.407, 0.1877, 0.9356], ["S", "4e", 0.4491, 0.5197, 0.1857]]}}, "measured": ["Measured at an unlisted temperature: a = 11.579 Å, b = 7.299 Å, c = 11.072 Å and β = 111.30° (Goh et al., Journal of Solid State Chemistry 160, 195, 2001; COD 1526110). The relaxed volume is 9.3% larger. In the measured cell, the relaxed fractional coordinates put every atom within 0.24 Å of its measured place."], "notes_on_the_results": {"notes": ["Relaxed NaSmP₂S₆: space group P2_1/c, 40 atoms in the primitive cell, 23.82 Å³ per atom, 2.98 g/cm³", "Neighbours: Na has 8 S at 2.89 to 3.52 Å [1 more S at 4.14 Å]. Sm has 8 S at 2.94 to 3.27 Å [1 more S at 3.85 Å]. P1 has 3 S (1 at 2.02, 1 at 2.06 and 1 at 2.09 Å) and 1 P at 2.29 Å. P2 has 3 S (1 at 2.06, 1 at 2.09 and 1 at 2.10 Å) and 1 P at 2.29 Å. S1 has 1 P at 2.02 Å and 2 Na at 2.89 and 3.07 Å. S2 and S3 have 1 P at 2.06 Å, 1 Sm at 2.95 to 2.97 Å and 2 Na at 3.01 to 3.52 Å. S4 and S5 have 1 P at 2.09 Å, 2 Sm at 2.98 to 3.27 Å and 1 Na at 3.04 to 3.33 Å. S6 has 1 P at 2.10 Å and 2 Sm at 2.94 and 3.02 Å. The shortest Sm–P distance is 3.66 Å and Na–P 3.68 Å.", "Formation energy: −0.991 eV per atom, from bcc Na (space group Im-3m), rhombohedral Sm (space group R-3m), black P (space group Cmce; measured enthalpies usually start from red P or else from white P, which lies higher) and orthorhombic S₈ (space group Fddd).", "Holding 4f in the core can leave false steps in formation energy against La and Lu, which keep it in the valence. We haven't measured them in vdW-DF2. A frozen 4f shell overstates the lanthanides' contraction. In our r²SCAN tests against measured cells, insulators' volumes were typically 2% too large with Pr or Nd and 1 to 2% too small with Dy to Tm, against 0.5% too large with Y, La or Lu. Sm's empty 4f level may really lie below the conduction band, and narrow the gap.", "Magnetism: no moments survive from a start with parallel spins. Sm's 4f moment is left out, since its 4f electrons are held in the core.", "Band gap (vdW-DF2): 2.51 eV, indirect, from the zone-boundary point k = (0.5, 0, 0) to a point near k = (0.46, 0.32, 0.01). At their nearest, the two edges' k-points lie 0.27 Å⁻¹ apart. The least direct gap is 2.55 eV, at the zone-boundary point k = (0.5, 0, 0). Here k is in the reciprocal axes of the conventional cell."]}, "run_times": {"this_calculation": ["The learned potential PET-OMat, first guess at the structure, which DFT may not use (40 atoms): 16 s on 4 vCPUs (AMD EPYC).", "VASP, vdW-DF2 single point, 2 runs (40 atoms): 2.1 min (9 k-points, spin-polarised, light settings) and 3.1 min (24 k-points) on 32 vCPUs.", "The learned potential PET-OMat, finite-difference Hessian to precondition DFT's relaxation (40 atoms): 13 s on 4 vCPUs (AMD EPYC).", "VASP, vdW-DF2 relaxation (40 atoms, 9 k-points, 5 steps): 9.2 min on 32 vCPUs (AMD EPYC).", "VASP, vdW-DF2 single point with band energies (40 atoms, 12 k-points, bands at 137 k-points): 17 min on 32 vCPUs (Intel Xeon).", "Together these used 17 vCPU-hours."]}}